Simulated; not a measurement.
{"formula": "Na3CoCl6", "space_group": "P-1", "property": "orbital make-up of the electronic states", "method": {"name": "r²SCAN+U (U = 2.3 eV on Co), with Löwdin's projections of the states", "program": "our DFT code", "known_error": "In our tests on eleven compounds of Cr to Ni, VASP's U, which acts on other orbitals than our DFT code's, gave the d states 1 to 9 points more of the valence edge, in one made the lowest empty state another band's, and moved the d states' centre up by up to 0.4 eV and the anion's p down by up to 0.6 in the five where those were compared, while another choice of orbitals often changes a share by 10 to 60% of itself."}, "notes": ["Our DFT code projects the states on free atoms' orbitals, made orthogonal by Löwdin's method, and our own script averages over energy, so counts and shares are approximate.", "A shell's centre is the mean energy of the middle 80% of its filled states, over all its element's atoms, and its marks are the means around their 10% and 90% points. Its count includes its share of the bonds, so a formally empty shell has one too.", "Energies are from the valence-band top, and states are counted down to −12 eV, or −17 for Cl 3p. A shell may have gaps between its marks, so its centre is a mean and needn't be a level. Weight in a distant band can pull a mark far out, and the centre too.", "The U lowers the filled states of the shell that it acts on and raises the empty ones, so these figures depend on its size.", "The shares of the highest filled and the lowest empty state are means over any states that are degenerate with them. Those within 0.3 eV can differ, since a flatter band nearby can outweigh that state.", "The rest of the states lies in shells that aren't named, such as most elements' outer s, or in no orbital, as between the atoms. Most metals' empty p shells aren't projected on, so their neighbours' counts and shares take in part of that weight.", "The remaining notes are on the crystal's structure and ground state.", "The crystal's structure is within 0.1 Å of space group R-3.", "In our tests on five chlorides and bromides, the gap in r²SCAN with a U was up to 1.5 eV too narrow.", "r²SCAN+U can choose the wrong magnetic order, or give one to a crystal that really has none.", "With a U, an order of the d orbitals can distort a crystal far more than it really does."], "caution": "The crystal's structure or ground state is in some doubt; see the notes after the results.", "values": {"filled_shells": {"Co 3d": {"electrons_per_atom": 6.9, "centre_eV": -4.59, "lower_mark_eV": -6.0, "upper_mark_eV": -1.5}, "Cl 3p": {"electrons_per_atom": 5.6, "centre_eV": -1.27, "lower_mark_eV": -2.9, "upper_mark_eV": -0.2}}, "shares_within_0.3_eV_of_the_valence_band_top_percent": {"Cl 3p": 96, "Co 3d": 3, "the rest": 1}, "shares_within_0.3_eV_of_the_conduction_band_bottom_percent": {"Co 3d": 71, "Cl 3p": 27, "the rest": 2}, "shares_of_the_highest_filled_state_percent": {"Cl 3p": 91, "Co 3d": 8, "the rest": 1}, "shares_of_the_lowest_empty_state_percent": {"Co 3d": 72, "Cl 3p": 26, "the rest": 2}}, "structure": {"cell": {"a": 7.817, "b": 7.824, "c": 7.899, "alpha": 90.63, "beta": 91.14, "gamma": 90.96}, "sites": [["Na", "2i", 0.0743, 0.5833, 0.7468], ["Na", "2i", 0.2499, 0.9305, 0.419], ["Na", "2i", 0.4205, 0.2563, 0.9287], ["Co", "1a", 0, 0, 0], ["Co", "1h", 0.5, 0.5, 0.5], ["Cl", "2i", 0.0517, 0.9309, 0.7089], ["Cl", "2i", 0.0699, 0.2916, 0.9533], ["Cl", "2i", 0.2136, 0.5659, 0.4191], ["Cl", "2i", 0.2913, 0.9546, 0.0727], ["Cl", "2i", 0.4207, 0.2148, 0.5681], ["Cl", "2i", 0.4351, 0.5832, 0.7861]], "relaxed_in": "r²SCAN+U (U = 2.3 eV on Co)", "starting_structure": "a calculated one from the Alexandria database"}, "ground_state": {"method": "r²SCAN+U", "program": "our DFT code", "energy_above_hull_meV_per_atom": 69, "magnetic_order": "antiferromagnetic"}, "notes_on_the_results": {"notes": ["The remaining notes are on the crystal's structure and ground state.", "The crystal's relaxation began in space group R-3 with 20 atoms in the primitive cell, and didn't keep that symmetry.", "The electrons with a U may settle in several states, and this is the lowest that a search found in this cell."]}, "run_times": {"this_property": ["Our DFT code, r²SCAN+U single point with density of states (40 atoms, 36 k-points, 175-point k-mesh for the density of states, spin-polarised): 5.4 min on 16 vCPUs (Intel Xeon)."]}}